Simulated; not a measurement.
{"formula": "TlMnAs3S6", "space_group": "P31c", "property": "piezoelectric response", "method": {"name": "r²SCAN, from the Berry phases and stresses of strained cells, the Born charges and the vibrations at Γ, at 0 K, with those charges from Berry phases, and with the electronic permittivity in PBEsol+U (U = 3.9 eV on Mn), in its magnetic order and averaged over that order's domains", "program": "dft", "known_error": "In our tests of r²SCAN on three crystals like wurtzite, d₃₃ was 2 to 20% from the measured one, and a soft crystal's coefficients, or those whose electrons' and atoms' parts largely cancel, can be much further off; none of those tests was on a magnet."}, "notes": ["The coefficients are the independent ones of one structural domain, in Voigt's notation, with x along a and y in the plane of a and b. e is for a held strain, and d for a free crystal. Both change sign in the inverted crystal.", "The values leave out spin–orbit coupling.", "The remaining notes are on the crystal's structure and ground state.", "r²SCAN can choose the wrong magnetic order, or give one to a crystal that really has none."], "caution": "Some of these results are doubtful; see the notes after them.", "values": {"largest_longitudinal_e_C_per_m2": 0.62, "largest_longitudinal_d_pC_per_N": 7.5, "largest_shear_d_pC_per_N": null, "size_of_hydrostatic_d_pC_per_N": 8.4, "largest_longitudinal_g_mV_m_per_N": 56.5, "largest_thickness_coupling_k2_percent": 2.8, "largest_shear_thickness_coupling_k2_percent": null, "largest_clamped_film_e31f_C_per_m2": 0.13, "largest_harvesting_figure_GPa": 0.14, "e_C_per_m2": {"e11": 0.07, "e15": 0.02, "e31": 0.06, "e33": 0.62}, "d_pC_per_N": null, "elastic_constants_GPa": {"C11": 21.4, "C12": 10.1, "C13": 6.2, "C33": 82.0, "C44": 12.2, "C15": 0.5}}, "structure": {"cell": {"a": 9.848, "c": 6.467}, "sites": [["Tl", "2b", "1/3", "2/3", 0], ["Mn", "2a", 0, 0, 0.2302], ["As", "6c", 0.0784, 0.3686, 0.4336], ["S", "6c", 0.0344, 0.4966, 0.7033], ["S", "6c", 0.1163, 0.2402, 0.9823]], "relaxed_in": "r²SCAN", "starting_structure": "a measured one from the Crystallography Open Database"}, "ground_state": {"method": "r²SCAN", "program": "dft", "energy_above_hull_meV_per_atom": 4, "magnetic_order": "antiferromagnetic"}, "notes_on_the_results": {"notes": ["Those differ slightly, which adds to the error of any difference between the runs, and can by itself fail a check.", "Perturbation theory here doesn't take r²SCAN with spin, so the electronic permittivity, on which k² and g rest in part, is PBEsol+U's. HSE06 gave no electronic permittivity. The response to a field didn't converge with the k-points of our usual mesh, and no finer one was run. So PBEsol stood in for HSE06, with a U of 3.9 eV on Mn. In our tests PBEsol+U's value was 8 to 34% above HSE06's in seven magnets, and 81% in one with a narrow gap, so it doesn't compare well with another crystal's in HSE06.", "Strain coefficients, for a free crystal, as calculated but too unsure to count: d₁₁ = 6.3, d₁₅ = 0.7, d₃₁ = 0.5 and d₃₃ = 7.5 pC/N.", "The longitudinal e is largest in size along c, at +0.62 C/m². Of that, +0.14 comes from the electrons with the atoms held, and +0.48 from the atoms' shifts, to which the vibration at 282 cm⁻¹ (74% S and 26% As, by kinetic energy) gives +0.33.", "A plate's most nearly longitudinal thickness vibration has a coupling k² of up to 2.8%, with the plate's normal along c. Along it, the static permittivity with the cell held is 18.0, and the stiffness against stretching is 82 GPa. A shear thickness vibration's k² is too unsure to count as a result, since a small error in the forces would change it by more than a quarter.", "In a film that its substrate holds in the plane, the transverse coefficient e₃₁,f, which is the charge on its faces for a stretch in the plane, is up to 0.13 C/m² in size, with the film's normal along (x, y, z) = (0.00, 0.91, 0.42). With that normal, e₃₁,f is +0.13 C/m² for a stretch along (x, y, z) = (0.39, −0.39, 0.84), against 0.00 for one across that. Of the +0.13, −0.15 comes from the electrons with the atoms held, and +0.28 from the atoms' shifts. The harvesting figure e₃₁,f²/ε is up to 0.14 GPa, with the normal along (x, y, z) = (0.00, 0.92, 0.40), where the film's relative permittivity is 13.6.", "The strain coefficients d are too unsure to count one by one, since together they would change by more than a quarter with C₁₁, C₂₂, … C₆₆ each 1 GPa stiffer and the vibrations stiffer by their likely error. Most of that change comes from the vibrations, the lowest of which is at 26 cm⁻¹. So stiffened, the largest shear coefficient would be 7.5 pC/N. The largest longitudinal d is less sensitive, and is 7.5 pC/N in size, with the field along c. A plate's largest voltage coefficient g is less sensitive, and is 56.5 mV m/N in size, with the field along (x, y, z) = (1.00, 0.00, 0.05). The hydrostatic coefficient, which is the polarisation that an equal pressure on all sides gives, is less sensitive, and is 8.4 pC/N in size. For a field along the polar axis, in whichever sense gives the larger result, the least of the three principal strain coefficients is 0.4 pC/N. That is no further from zero than its error of 0.8 pC/N, so its sign isn't settled.", "Those oversensitive figures came out as follows: the shear k² 0.8% and the largest shear coefficient 12.7 pC/N.", "For comparison, the crystal was relaxed again and calculated wholly in PBEsol, with a U of 3.9 eV on Mn. Its volume there is 6.6% smaller. Its gap on the k-mesh is then 1.58 eV. That gives a largest longitudinal e of 0.90 C/m² and d of 10.6 pC/N. That relaxation, and any run in PBEsol with phonons or Berry phases, count in this record's times, but not in its values.", "The remaining notes are on the crystal's structure and ground state.", "Without a U, the gap in r²SCAN of a compound with moments on an open d shell can be several times too narrow."]}, "run_times": {"this_property": ["r²SCAN finite-difference Γ-point phonons with their ground state (44 atoms, 16 k-points, spin-polarised): 53 min on 16 vCPUs (Intel Xeon).", "r²SCAN single point with Berry-phase polarisation, 76 runs (44 atoms, spin-polarised): from 45 s to 3.9 min (both of those: 30 k-points) on 16 vCPUs, summing to 2.3 h.", "HSE06 single point (44 atoms, 6 k-points, spin-polarised): 69 s on 16 vCPUs (AMD EPYC).", "HSE06 DFPT permittivity and Born charges with their ground state (44 atoms, 6 k-points, spin-polarised): 1.8 h on 32 vCPUs (AMD EPYC).", "PBEsol+U single point, 2 runs (44 atoms, spin-polarised): 19 s (12 k-points) and 23 s (40 k-points) on 16 vCPUs (AMD EPYC).", "PBEsol+U single point with band energies, 8 runs (44 atoms, 40 k-points, spin-polarised): from 75 s (bands at 10 k-points) to 4.1 min (bands at 55 k-points) on 16 vCPUs, summing to 19 min.", "PBEsol+U DFPT permittivity and Born charges with their ground state (44 atoms, 6 k-points, spin-polarised): 20 min on 16 vCPUs (Intel Xeon).", "PBEsol+U DFPT permittivity and Born charges with their ground state (44 atoms, 16 k-points, further k-points of its own for the field's response, spin-polarised): 6.0 min on 16 vCPUs (Intel Xeon).", "PBEsol+U relaxation, 2 runs (44 atoms, spin-polarised): 47 s (12 k-points, 9 steps) and 50 s (40 k-points, 2 steps) on 16 vCPUs (AMD EPYC).", "PBEsol+U DFPT Γ-point phonons, permittivity and Born charges with their ground state (44 atoms, 24 k-points, further k-points of its own for the field's response, spin-polarised): 69 min on 16 vCPUs (Intel Xeon).", "PBEsol+U single point with Berry-phase polarisation, 9 runs (44 atoms, 48 k-points, spin-polarised): 56 s to 3.0 min each on 16 vCPUs, summing to 22 min.", "Together these used 148 vCPU-hours."]}}